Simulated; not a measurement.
{"formula": "Ba3Mg4Ag2", "space_group": "C2/m", "property": "relaxed structure and formation energy", "method": {"name": "r²SCAN", "program": "dft", "known_error": "On alloys and other crystals with few anions or none in our tests, it missed measured formation enthalpies by 0.05 eV per atom and volumes by 1.5% on average. Its competing phases and elements may have used any of our builds. Put on one zero, their energies agreed within 0.13 meV per atom in nine of ten, but about one magnetic run in fifty ended in another state."}, "notes": ["A learned potential took the relaxation's first steps, and DFT finished it. No distortion of lower symmetry was looked for, except any that an order of spins or orbitals brings, so the crystal may be unstable against one.", "The hull is built from a list of measured and predicted phases of these elements, in the same method. Most of those were relaxed by a learned potential and then loosely by DFT, which in a few left the potential's cell as it was.", "In our tests the cohesive energies of 22 transition metals missed by 0.4 eV per atom on average, and a compound carries its elements' errors in proportion.", "The states at the Fermi level are averaged over about 0.1 eV.", "A label such as Ba1 counts that element's sites, in the structure's order.", "The formation energy is relative to bcc Ba, hcp Mg and fcc Ag.", "Our list of phases has no other structure of this formula, so none was compared."], "values": {"formation_energy_eV_per_atom": -0.092, "energy_above_hull_meV_per_atom": 84, "cohesive_energy_eV_per_atom": 2.17, "band_gap_eV": 0.0, "states_at_fermi_level_per_eV_per_atom": 0.91, "unenhanced_sommerfeld_coefficient_mJ_per_K2_per_mol_of_atoms": 2.14, "density_g_per_cm3": 3.96, "volume_Å3_per_atom": 33.82, "magnetic_order": "none", "dimensions_of_bonding": 3, "is_polar": false, "nearest_neighbours_Å": {"Mg–Ag": 2.74, "Ba–Ag": 3.43, "Ba–Mg": 3.59}, "neighbours": {"Ba1": "8 Mg (2 at 3.66, 4 at 3.67 and 2 at 4.14 Å) and 4 Ba at 4.41 Å", "Ba2": "4 Ag (1 at 3.43, 1 at 3.60 and 2 at 3.72 Å), 8 Mg at 3.59 to 3.89 Å and 3 Ba (1 at 4.22 and 2 at 4.41 Å)", "Mg1": "3 Ag (1 at 2.85 and 2 at 2.90 Å), 1 Mg at 3.46 Å and 6 Ba at 3.59 to 4.14 Å [2 more Mg at 4.09 Å]", "Mg2": "1 Ag at 2.74 Å, 2 Mg at 3.33 Å and 6 Ba at 3.66 to 3.77 Å", "Ag": "4 Mg (1 at 2.74, 1 at 2.85 and 2 at 2.90 Å) and 4 Ba (1 at 3.43, 1 at 3.60 and 2 at 3.72 Å)"}, "lowest_mixture_of_other_formulas": [{"formula": "BaMg2Ag", "space_group": "Cmcm", "share_of_atoms": 0.444, "formation_energy_eV_per_atom": -0.19, "structure_is_from": "Alexandria"}, {"formula": "BaMg2", "space_group": "P6_3/mmc", "share_of_atoms": 0.333, "formation_energy_eV_per_atom": -0.097, "structure_is_from": "the Materials Project"}, {"formula": "BaAg", "space_group": "Pnma", "share_of_atoms": 0.222, "formation_energy_eV_per_atom": -0.267, "structure_is_from": "the Materials Project"}], "energy_above_that_mixture_meV_per_atom": 84}, "structure": {"cell": {"a": 11.9, "b": 5.351, "c": 9.763, "beta": 101.74}, "sites": [["Ba", "2a", 0, 0, 0], ["Ba", "4i", 0.3859, 0, 0.3041], ["Mg", "4i", 0.1218, 0, 0.4284], ["Mg", "4i", 0.2864, 0, 0.917], ["Ag", "4i", 0.3201, 0, 0.6477]], "relaxed_in": "r²SCAN", "before_relaxation": {"source": "a calculated one from the Alexandria database", "space_group": "C2/m", "cell": {"a": 12.183, "b": 5.228, "c": 10.05, "beta": 107}, "sites": [["Ba", "2a", 0, 0, 0], ["Ba", "4i", 0.3808, 0, 0.3107], ["Mg", "4i", 0.1271, 0, 0.4287], ["Mg", "4i", 0.2776, 0, 0.9257], ["Ag", "4i", 0.331, 0, 0.6729]]}}, "notes_on_the_results": {"notes": ["No moments survive from a start with parallel spins."]}, "run_times": {"relaxation_and_ground_state": ["The learned potential PET-MAD, first guess at the structure, which DFT may not use (9 atoms): 15 s on 4 vCPUs (AMD EPYC).", "r²SCAN single point, 2 runs (9 atoms): 18 s (120 k-points, light settings) and 34 s (30 k-points, spin-polarised) on 4 vCPUs (AMD EPYC).", "r²SCAN single point, 2 runs (9 atoms): 8 s (300 k-points) and 12 s (120 k-points, spin-polarised, light settings) on 16 vCPUs (AMD EPYC).", "r²SCAN relaxation (9 atoms, 120 k-points, 9 steps): 21 s on 16 vCPUs (AMD EPYC).", "r²SCAN single point with band energies (9 atoms, 160 k-points, bands at 219 k-points): 16 s on 16 vCPUs (AMD EPYC).", "Together these used 20 vCPU-minutes."]}}